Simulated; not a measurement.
{"formula": "ScZr2Si2", "space_group": "P4/mbm", "property": "magnetic moments under pressure", "method": {"name": "r²SCAN, from cells of slightly less and more volume with the shape and atoms relaxed, at 0 K", "program": "dft", "known_error": "In our tests of r²SCAN on three strongly magnetic metals, the net moment's fall with pressure was within 12% of the measured one in two of them, but three times too small in YFe₂, and in 29 crystals whose d ln m/d ln V was 1 or more, another meta-GGA found no magnetic order in half, and typically differed by a factor of two in the rest."}, "caution": "The crystal's structure or ground state is in some doubt; see the notes after the results.", "values": {"log_moment_slope_with_log_volume": 0.87, "hydrostatic_bulk_modulus_GPa": 125}, "structure": {"cell": {"a": 7.08, "c": 3.751}, "sites": [["Sc", "2a", 0, 0, 0], ["Zr", "4h", 0.1708, 0.6708, 0.5], ["Si", "4g", 0.3765, 0.8765, 0]], "relaxed_in": "r²SCAN", "starting_structure": "a calculated one from the Alexandria database"}, "ground_state": {"method": "r²SCAN", "program": "dft", "energy_above_hull_meV_per_atom": 21, "magnetic_order": "ferromagnetic", "kind_of_order_is_decided_in_this_method": false}, "notes_on_the_results": {"notes": ["With 2% less and more volume (steps of 0.02 in ln V), and the shape and atoms relaxed, in the same magnetic order, the pressure changes by +2.60 and −2.40 GPa, which is a bulk modulus of 125 GPa. Each 1% of volume changes a by 0.31% and c by 0.38%.", "The integral of the spin density's size, which is 0.18 μB per atom, changes by −1.67% when squeezed and by +1.82% when stretched, so d ln m/d ln V is 0.87. The net moment changes by −0.006 and +0.008 μB per formula unit.", "The remaining notes are on the crystal's structure and ground state.", "The magnetic order is undecided, since a rougher run with opposed spins, which are slight within the atomic spheres, ended near or below parallel spins and wasn't followed up. DFT often gives a metal weak moments that the real one lacks, so this one's may not be real."]}, "run_times": {"this_property": ["r²SCAN relaxation in a fixed cell, 7 runs (10 atoms, 450 k-points, spin-polarised): from 13 s (2 steps) to 22 s (3 steps) on 16 vCPUs (AMD EPYC), summing to 2.0 min."]}}